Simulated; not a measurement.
{"formula": "Ag6InGa12", "space_group": "R-3m", "property": "Bader charges", "method": {"name": "r²SCAN, with Bader's analysis of the density", "program": "our DFT code", "known_error": "In our tests on over 100 crystals, our DFT code's and VASP's mean charges of an element differed by 0.01 e in the median, and by about 0.3 e at most, in perchlorates, where our DFT code's match a calculation with all the electrons."}, "notes": ["A Bader charge is not an oxidation state: in a salt it's usually smaller, and in an alloy it also counts how the atoms share the space.", "Our own script averages the atoms' charges, and gives any maximum of the density on a bond between two like atoms of a non-metal or metalloid to those atoms.", "Electrons between the atoms, as in an electride, count as an atom's unless the density has a maximum there."], "values": {"mean_charges_e": {"Ag": -0.29, "In": 0.04, "Ga": 0.14}, "mean_basin_volumes_Å3": {"Ag": 19.5, "In": 25.1, "Ga": 18.0}}, "structure": {"cell": {"a": 12.443, "c": 8}, "sites": [["Ag", "18h", 0.1225, 0.8775, 0.5794], ["In", "3a", 0, 0, 0], ["Ga", "18g", 0.3745, 0, 0.5], ["Ga", "18h", 0.0909, 0.9091, 0.2471]], "relaxed_in": "r²SCAN", "starting_structure": "a calculated one from the Alexandria database"}, "ground_state": {"method": "r²SCAN", "program": "our DFT code", "energy_above_hull_meV_per_atom": 86, "magnetic_order": "none"}, "run_times": {"this_property": ["Our DFT code, r²SCAN single point with Bader charges (19 atoms, 7×7×7 k-mesh): 30 s on 16 vCPUs (Intel Xeon)."]}}